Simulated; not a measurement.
{"formula": "Sn", "space_group": "Fd-3m", "property": "the elastic constants, and the bulk, shear and Young's moduli, in a hybrid", "method": {"name": "small strains in a hybrid, starting from the crystal as relaxed in B3LYP", "program": "dft", "run_in": "B3LYP", "as_run": ["The DFT code strained the relaxed crystal in B3LYP. Its stresses are corrected for a coarse k-mesh by runs of r²SCAN. r²SCAN has next to no gap there, so that correction is rough. With unscreened exchange a metal's shear constants may be further off."], "in_general": "The crystal is strained slightly along each independent direction, in the hybrid that relaxed it and its own magnetic order. Each cell's atoms are relaxed on a coarse k-mesh, and r²SCAN's change of stress on a fine one corrects for that, except in a magnetic or correlated insulator, or where a strain nearly closes r²SCAN's gap. The moduli are Hill's means at 0 K. The DFT code relaxes the crystal and each strained cell's atoms, and gives the stresses. Our own scripts combine them and fit the constants."}, "caution": "Some of these results are doubtful; see the notes after them.", "values": {"bulk_modulus_in_GPa": 36, "shear_modulus_in_GPa": 26, "Young's_modulus_in_GPa": 62}, "structure": {"origin_choice": 2, "cell": {"a": 6.673}, "sites": [["Sn", "8a", 0.125, 0.125, 0.125]], "relaxed_in": "B3LYP", "starting_structure": "a measured one from the Crystallography Open Database"}, "notes_on_the_results": {"notes": ["The DFT code strained the relaxed crystal in B3LYP. Its stresses are corrected for a coarse k-mesh by runs of r²SCAN. r²SCAN has next to no gap there, so that correction is rough. With unscreened exchange a metal's shear constants may be further off.", "Elastic constants in GPa (atoms relaxed under strains of about 2%): C₁₁ = 60.8, C₁₂ = 24.0, C₄₄ = 31.9.", "A polycrystal, by Hill's mean: bulk modulus 36.2 GPa, shear modulus 25.6 GPa, Young's modulus 62.2 GPa, Poisson's ratio 0.21.", "With 1,000 k-points on the coarse mesh in place of 729, the bulk and shear moduli are 36.2 and 25.5 GPa, and single strains' stiffnesses move by up to 1%.", "Held at the hybrid's lattice and not its own, and with its atoms relaxed, r²SCAN gives a bulk modulus of 33.6 GPa and a shear modulus of 24.2 GPa."], "on_the_method": {"caveats": ["With 1,000 k-points on the coarse mesh in place of 729, the bulk and shear moduli are 36.2 and 25.5 GPa, and single strains' stiffnesses move by up to 1%."]}}, "run_times": {"this_calculation": ["r²SCAN relaxation in a fixed cell for the elastic constants (2 atoms, 17×17×17 k-mesh, 1 step): 11 s on 4 vCPUs (Intel Xeon).", "r²SCAN relaxation in a fixed cell for the elastic constants, 2 runs (2 atoms, 17×17×17 k-mesh, 3 steps): 24 to 25 s each on 16 vCPUs (AMD EPYC).", "B3LYP relaxation in a fixed cell for the elastic constants, 2 runs (2 atoms, 9×9×9 k-mesh, 3 steps): 92 s to 2.6 min each on 16 vCPUs (AMD EPYC).", "r²SCAN single point for the elastic constants, 6 runs (2 atoms): from 3 s (10×10×10 k-mesh) to 24 s (17×17×17 k-mesh) on 4 vCPUs, summing to 60 s.", "B3LYP single point for the elastic constants, 2 runs (2 atoms, 10×10×10 k-mesh): 63 to 93 s each on 16 vCPUs.", "Together these used 2.1 vCPU-hours."]}}